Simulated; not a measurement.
{"formula": "AgMoO2(PO4)", "space_group": "P2_1/c", "property": "point defect", "of": {"defect": "N on O's site", "site": ["O", "4e", 0.0373, 0.1644, 0.7556]}, "method": {"name": "r²SCAN supercell at one k-point, searched from several starting structures in PBEsol, corrected for its size, and set against HSE06's band edges", "program": "VASP 6.6.1, with our DFT code for the band edges and the permittivity, our DFT code for the search for higher spins, and pydefect 0.10.1 for the correction", "known_error": "Twenty-four acceptors' levels were 0.26 eV from measured ones on average, and mostly too deep; formation energies were 0.5 eV off for Schottky and Frenkel pairs, nearly all in halides, and a like calculation of neutral oxygen vacancies was 0.8 eV off."}, "notes": ["Charges from +1 to −1 were calculated, in a supercell of 144 atoms whose images lie 12.7 Å apart. There, at one mean-value k-point, away from Γ, VASP relaxed twelve defect structures with PBEsol, and then, with r²SCAN, the best at each charge that the defect held. A relaxation stops, often at its first step in the second functional, once it is predicted to gain under 4 meV more in the first or 8 meV in the second, and that gain is counted. One that runs out of steps may have up to 50 meV left. The size correction (after Kumagai and Oba) uses a static permittivity of 12.9 to 18.3 by axis. Of three sites it is on the one that is lowest at a charge of −1, by 0.36 and 0.36 eV in PBEsol. Its other charges were started only there, and on another site its levels may differ. Of the twelve sites that O has, only three were calculated.", "N₂ and O₂ are taken as no richer than at 1000 K and 1 bar, and all else is at 0 K.", "The remaining notes are on the crystal's structure and ground state.", "r²SCAN puts Cu's and Ag's filled d levels too high, so such a compound's gap is typically 0.8 to 1.5 eV too narrow, and can close."], "values": {"host_band_gap_eV": 3.35, "stable_charges": null, "transition_levels": [{"charges": "+1/0", "above_valence_band_eV": null, "below_conduction_band_eV": null}, {"charges": "0/-1", "above_valence_band_eV": null, "below_conduction_band_eV": null}], "formation_energy_with_fermi_level_at_valence_band_top_eV": {"+1": null, "0": null, "-1": 5.0}, "formation_energy_with_fermi_level_in_mid_gap_eV": 3.33, "growth_for_these_energies": {"favours_the_defect": "most", "chemical_potentials_from_elements_at_0_K_eV": {"N": -1.03, "O": -1.58}, "in_equilibrium_with": ["elemental Ag", "N₂ gas at 1000 K and 1 bar", "solid Mo₂O₂(PO₄)(P₂O₇) from Alexandria", "solid Mo₃O₆(P₂O₇) (structure by analogy)"]}, "unpaired_electrons": {"+1": null, "0": 1, "-1": 0}}, "structure": {"cell": {"a": 6.346, "b": 11.924, "c": 13.408, "beta": 115.66}, "sites": [["Ag", "4e", 0.0829, 0.213, 0.1255], ["Ag", "4e", 0.3725, 0.7019, 0.8587], ["Mo", "4e", 0.1438, 0.1014, 0.8851], ["Mo", "4e", 0.3759, 0.6019, 0.1311], ["P", "4e", 0.1897, 0.1129, 0.4356], ["P", "4e", 0.3663, 0.5414, 0.6233], ["O", "4e", 0.0373, 0.1644, 0.7556], ["O", "4e", 0.0626, 0.5683, 0.1208], ["O", "4e", 0.1072, 0.9613, 0.8581], ["O", "4e", 0.1492, 0.6164, 0.5959], ["O", "4e", 0.1957, 0.2374, 0.4656], ["O", "4e", 0.2741, 0.6752, 0.0078], ["O", "4e", 0.2918, 0.0704, 0.0624], ["O", "4e", 0.2955, 0.096, 0.3526], ["O", "4e", 0.3342, 0.0509, 0.5429], ["O", "4e", 0.444, 0.7037, 0.2316], ["O", "4e", 0.4765, 0.1083, 0.9174], ["O", "4e", 0.4961, 0.5248, 0.7476]], "relaxed_in": "r²SCAN", "starting_structure": "a calculated one from the Materials Project"}, "ground_state": {"method": "r²SCAN", "program": "our DFT code", "energy_above_hull_meV_per_atom": 0, "magnetic_order": "none"}, "notes_on_the_results": {"notes": ["Aligned by the mean electrostatic potential, HSE06's valence-band top lies 0.84 eV below r²SCAN's, and its conduction-band bottom 0.37 eV above r²SCAN's, whose gap is 2.15 eV with the supercell's settings. Unless it is said below, a deep level stays put while those edges move, so its depth changes by that edge's shift.", "At a charge of −1, it has 1 Mo at 1.71 Å, where O had 1 Mo at 1.74 Å. At a charge of 0, with one unpaired electron and 72% of the atoms' spin on one N, one Ag and one O, it has 1 Mo at 1.78 Å and 1 Ag at 2.08 Å, where O had 1 Mo at 1.74 Å, and one Ag atom has moved 0.9 Å off its site. At a charge of +1, with two unpaired electrons and 56% of the atoms' spin on one N and one Ag, it has 1 Mo at 1.90 Å and 2 Ag at 2.08 to 2.16 Å, where O had 1 Mo at 1.74 Å.", "Where a closed shell's last filled and first empty orbitals lay close in energy and were at least partly localised, our DFT code relaxed it in r²SCAN both without spin and as a triplet. For the charge of +1, where they lay 0.18 eV apart, the triplet was then relaxed in VASP too, and there it lies 0.26 eV lower than the closed shell, and so takes its place. No state with opposed spins and no net moment was sought.", "The following capture's numbers are only for information, and aren't settled, since the energy of one of its two charges isn't. At a charge of 0 the defect can capture an electron from the conduction-band bottom, which frees 1.96 eV. The atoms then move, by 10.5 amu^½ Å in mass-weighted distance, and give 0.75 eV to phonons, so the emission peaks at 1.20 eV. Of that relaxation, 0.25 eV is the correction for the cell's size, mostly for the ions' polarisation beyond it. The motion and its forces are only those within the cell. By the forces that set off that motion, the phonons' mean energy is 67 meV, and so the Huang–Rhys factor is 11. That makes the band 0.53 eV wide at half its height in the cold, and 0.57 eV at 300 K. The two states' parabolas cross 0.48 eV up, which is the classical barrier to capture without light. Any error in HSE06's gap passes into these energies. Stiff modes rule the phonons' mean energy, and far softer ones the atoms' motion, so that Huang–Rhys factor can't be trusted. The electron is taken from its band's edge, though by this method it first traps itself in this crystal, by 0.52 eV, which would lower the zero-phonon line by as much. In our tests in GaN, this method's emission peaks were 0.15 to 0.9 eV too low.", "This method gives each carrier all of its band edge's move from r²SCAN to HSE06, or none of it, though a carrier may really take a part. Carriers that several atoms near the defect share are given none, which may leave the calculated state too low at a charge of +1 and 0. So the energy at a charge of +1 or 0 turns on that, and isn't settled. That leaves the list of stable charges and the levels (+1/0) and (0/−1) unsettled.", "Each charge's spin was chosen at a k-point that splits degenerate levels, and in PBEsol unless another came close there or a triplet was run as above, so a higher one may be the true one. Only the nearest neighbours are listed, so longer bonds may be left out. In such a compound of Mo, HSE06's gap may be too wide as well as too narrow, and the levels' depths err with it. The edges' error also passes into the formation energies of charged states, and of those with a shallow or localised carrier.", "With two or more holes, this defect may have a lower structure than the search found, since the atoms around it can then bond or move in more ways than were tried. So the values that this is likeliest to change aren't given, and the others are for the structures that were found."]}, "run_times": {"this_property": ["Our DFT code, r²SCAN single point (72 atoms, 12 k-points): 20 s on 16 vCPUs (Intel Xeon).", "Our DFT code, HSE06 single point with band energies (72 atoms, 6 k-points, bands at 1 k-point): 4.4 min on 32 vCPUs (Intel Xeon).", "Our DFT code, r²SCAN single point with band energies (72 atoms, 24 k-points, bands at 4 k-points): 16 s on 16 vCPUs (AMD EPYC).", "Our DFT code, r²SCAN DFPT Γ-point phonons, permittivity and Born charges with their ground state (72 atoms, 20 k-points, further k-points of its own for the field's response): 19 min on 16 vCPUs (Intel Xeon).", "pydefect, finite-size charge corrections, 23 runs: 2 to 4 s each on 4 vCPUs, summing to 51 s.", "Our DFT code, r²SCAN relaxation of a supercell's atoms, to compare its spins (144 atoms, 1 k-point, 3 steps): 8.1 min on 4 vCPUs (Intel Xeon).", "Our DFT code, r²SCAN relaxation of a supercell's atoms, to compare its spins (144 atoms, 1 k-point, spin-polarised, 8 steps): 5.2 min on 16 vCPUs (Intel Xeon).", "Its runs, timed or not, include those on the perfect crystal, and any on an element, but not those behind its hull of competing phases."]}}